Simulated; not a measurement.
{"formula": "Au7ZnAl2", "space_group": "I4/mmm", "property": "optical response and colour of a metal", "method": {"name": "r²SCAN", "program": "dft", "known_error": "In our tests on 21 metals, its reflectance near 633 nm missed the measured one by 4 percentage points in the median, but by 19 to 28 in copper, TiN and AuAl₂, and in an earlier test by 38 in VN."}, "notes": ["The spectrum is that of independent particles, without local fields or spin–orbit coupling. The free electrons' damping isn't calculated, but taken as 0.1 eV. The transitions between bands are smeared by 0.1 eV, and their lifetimes, which would smooth peaks and dips, are left out.", "A reflectance is a flat surface's at normal incidence, and the colour is that of its mirror reflection in daylight. They and ε are means over polarisations. The film is free-standing and has that mean ε, and the sunlight is AM1.5G. The sphere is far smaller than the wavelength, and a value for a range is a mean over photon energy.", "r²SCAN puts the filled d bands of Au too high, so any transitions from them begin too low, in a true metal by some tenths of an eV.", "The lowest plasmon is taken as the first energy at which ε₁ rises through zero with an ε₂ under 2, or under 5 if that zero is sharp."], "values": {"unscreened_plasma_energy_of_free_electrons_eV": 7.4, "least_unscreened_plasma_energy_over_polarisations_eV": 6.76, "polarisation_of_plasmon_and_onset": "across c", "lowest_plasmon_eV": null, "interband_onset_eV": null, "reflectance_percent": {"450 nm": 72, "550 nm": 82, "633 nm": 86, "650 nm": 87}, "permittivity_at_633_nm": {"ε1": -21, "ε2": 8.6}, "interband_ε2": {"0.5 eV": 82, "0.75 eV": 79, "1 eV": 55, "1.25 eV": 29, "1.5 eV": 15, "2 eV": 7.7, "3 eV": 5.8, "5 eV": 4.4}, "plasmonic_quality_−ε1/ε2_at_633_nm": 2.5, "colour_CIELAB": {"L*": 92, "a*": 0, "b*": 8, "C*": 8}, "sunlight_absorbed_by_an_opaque_piece_percent": 16, "daylight_through_a_10_nm_film_percent": 34, "width_of_hyperbolic_range_eV": 0.0, "absorption_of_a_small_sphere_in_water_um2_per_um3": {"400 to 700 nm": 20, "700 to 1350 nm": 1.3}, "mean_interband_ε2_from_800_to_2500_nm": 51}, "structure": {"cell": {"a": 4.289, "c": 19.25}, "sites": [["Au", "2a", 0, 0, 0], ["Au", "4d", 0, 0.5, 0.25], ["Au", "8g", 0, 0.5, 0.0969], ["Zn", "2b", 0, 0, 0.5], ["Al", "4e", 0, 0, 0.1725]], "relaxed_in": "r²SCAN", "starting_structure": "a calculated one from the Alexandria database"}, "ground_state": {"method": "r²SCAN", "program": "dft", "energy_above_hull_meV_per_atom": 21, "magnetic_order": "none"}, "notes_on_the_results": {"notes": ["The free electrons' plasma energy is 7.40 eV (7.7 across c and 6.8 along c). The plasmon is given for light polarised across c, where the crystal conducts best. That polarisation's ε₁ first rises through zero at 7.71 eV, but with an ε₂ of 2.9 that is too damped to count as a plasmon. With such a loss a zero counts only if its width is under a fifth of its energy, and this one's width is 6.46 eV. That polarisation has no plasmon up to 22 eV.", "For light polarised across c, the ε₂ of the transitions between bands is already over 1 at 0.3 eV, the lowest energy that is looked at, so no onset is given.", "The absorption of a small sphere of it in water has no strong, clear peak between 0.5 and 5 eV, but rises to 87 μm² per μm³ by 5 eV. The sphere's plasmon needs ε₁ near −3.5 and a small ε₂.", "From 6.85 eV to 7.70 eV, ε₁ is negative for one polarisation and positive for another. But to count as hyperbolic it has to be larger in size than ε₂ in both, and no such range is 0.05 eV wide. Within that stretch it comes nearest at 7.24 eV, where ε is −0.29 + 3.4i across c and 0.27 + 3.2i along c."]}, "run_times": {"this_property": ["r²SCAN single point with independent-particle optics (10 atoms, 400 k-points, 200-point k-mesh for the optics, 133 bands, k·p interpolation between the k-points): 85 s on 4 vCPUs (AMD EPYC)."]}}